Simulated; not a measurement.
{"formula": "FeSb2O4", "space_group": "Pbam", "property": "relaxed structure and ground state", "method": {"name": "rev-vdW-DF2", "program": "VASP 6.6.1", "in_general": "The crystal is relaxed with density functional theory in VASP, a plane-wave PAW code, using rev-vdW-DF2, a nonlocal van der Waals functional, with spin. DFT starts from a learned potential's guess (PET-MAD or PET-OMat) where that lies near the starting structure, and from the starting structure too where the guess goes far. A few collinear magnetic orders are tried wherever a moment survives, and the relaxation keeps the starting symmetry unless such an order lowers it. All this is at 0 K, for perfectly ordered crystals, without zero-point energy, spin–orbit coupling or a Hubbard U. VASP gives the energies, forces and stresses, and our own optimiser moves the atoms and the cell, with the stress corrected for the finite cutoff.", "caveats": ["This functional's exchange is a GGA's, which makes a magnetic insulator's gap far too narrow, or closes it. In our test rev-vdW-DF2 gave NiCl₂ 1.0 eV, where HSE06 gave 4.2.", "The ground state's runs didn't search the filling of the open d or f shell, so a state of lower energy, perhaps with a gap, may have been missed."]}, "notes": ["This functional's exchange is a GGA's, which makes a magnetic insulator's gap far too narrow, or closes it. In our test rev-vdW-DF2 gave NiCl₂ 1.0 eV, where HSE06 gave 4.2."], "values": {"volume_Å3_per_atom": 15.4, "density_g_per_cm3": 5.6, "formation_energy_eV_per_atom": -1.278, "band_gap_eV": 0.0, "magnetic_order": "antiferromagnetic", "net_spin_moment_μB_per_formula_unit": 0.0, "largest_atomic_spin_moment_μB": 3.31}, "structure": {"cell": {"a": 8.419, "b": 8.835, "c": 5.795}, "sites": [["Fe", "4e", 0, 0, 0.2253], ["Sb", "4g", 0.1539, 0.3289, 0], ["Sb", "4h", 0.1736, 0.6743, 0.5], ["O", "4g", 0.1557, 0.1056, 0], ["O", "4h", 0.0943, 0.1421, 0.5], ["O", "8i", 0.18, 0.8362, 0.2498]], "relaxed_in": "rev-vdW-DF2", "starting_structure": "a measured one from the Crystallography Open Database", "before_relaxation": {"space_group": "P4_2/mbc", "cell": {"a": 8.59, "c": 5.913}, "sites": [["Fe", "4d", 0, 0.5, 0.25], ["Sb", "8h", 0.1659, 0.1764, 0], ["O", "8g", 0.1794, 0.6794, 0.25], ["O", "8h", 0.1412, 0.3982, 0]]}}, "measured": ["Measured at an unlisted temperature, in space group P4_2/mbc: a = 8.590 Å and c = 5.913 Å (Tschermaks Mineralogische und Petrographische Mitteilungen 22, 236, 1975; COD 9009583). The relaxed volume is 1.2% smaller. The relaxed crystal is less symmetric than the measured one: its cell's shape differs by strains of up to 3.2%, and its atoms are displaced by up to 0.15 Å."], "notes_on_the_results": {"notes": ["Relaxed FeSb₂O₄: space group Pbam, 28 atoms in the primitive cell, 15.40 Å³ per atom, 5.60 g/cm³", "The crystal began in space group P4_2/mbc with 28 atoms in the primitive cell, and lost some of that symmetry.", "Neighbours: Fe has 6 O (2 at 2.07, 2 at 2.10 and 2 at 2.18 Å) and 1 Fe at 2.61 Å [FeO₆ octahedron, angles 79 to 102°]. Sb1 has 3 O (1 at 1.97 and 2 at 2.01 Å) [SbO₃ trigonal pyramid]. Sb2 has 4 O (1 at 1.98, 2 at 2.04 and 1 at 2.78 Å) [SbO₃ trigonal pyramid; 2 more O at 3.29 Å]. O1 has 1 Sb at 1.97 Å and 2 Fe at 2.07 Å. O2 has 2 Sb at 1.98 and 2.78 Å and 2 Fe at 2.18 Å. O3 has 2 Sb at 2.01 and 2.04 Å and 1 Fe at 2.10 Å. The shortest Fe–Sb distance is 3.44 Å and Sb–Sb 3.52 Å.", "Formation energy: −1.278 eV per atom, from ferromagnetic bcc Fe (space group Im-3m), rhombohedral Sb (space group R-3m) and O₂ molecules.", "Magnetism: antiferromagnetic, with no net moment. Spins are parallel out to 5.80 Å, and opposed in all of the Fe–Fe pairs at 6.10 Å and in all at 6.64 Å. The spins form alternating (010) layers, 4.4 Å apart. In the usual tetragonal axes of the undistorted crystal, they are (100) layers. The moments within atomic spheres, whose radii are about 0.4 of each atom's shortest bond and so grow with it, are Fe ±3.31, O2 ±0.07, O1 ±0.11 μB.", "This is the lowest state found from 11 collinear starts. On the structure to which parallel spins first relaxed, rougher runs with fewer k-points give the states these energies in meV per Fe, by the share of Fe–Fe pairs that are opposed: this order (none at 2.93 Å and all at 6.05 Å), −10.4; parallel, 0; none at 2.93 Å and half at 6.05 Å, +2.1; half at 2.93 Å and half at 6.05 Å, +56; all at 2.93 Å and none at 6.05 Å, +111. With each relaxed and with the full k-points, this state lies 16.7 meV per Fe below parallel spins. The list leaves out further states, from +67 up.", "Parallel spins gain 11.8 meV per Fe by a distortion that changes the crystal's symmetry, to which an opposed order led, and the comparison allows for that.", "Band gap (rev-vdW-DF2): none, or under 0.05 eV, as the valence and conduction bands touch or nearly do. The density of states at the Fermi level, averaged over about 0.1 eV, is 0.18 per eV per atom."]}, "run_times": {"this_calculation": ["The learned potential PET-OMat, first guess at the structure, which DFT may not use (28 atoms): 13 s on 4 vCPUs (AMD EPYC).", "VASP, rev-vdW-DF2 single point, 28 runs: from 92 s (28 atoms, 45 k-points, light settings) to 1.9 h (56 atoms, 64 k-points, spin-polarised) on 32 vCPUs, summing to 14 h.", "The learned potential PET-OMat, finite-difference Hessian to precondition DFT's relaxation, 7 runs: from 9 s (28 atoms) to 16 s (56 atoms) on 4 vCPUs, summing to 81 s.", "VASP, rev-vdW-DF2 relaxation, 7 runs: from 31 min (28 atoms, 54 k-points, 9 steps) to 9.7 h (56 atoms, 36 k-points, spin-polarised, 12 steps) on 32 vCPUs, summing to 22 h.", "VASP, rev-vdW-DF2 single point with band energies (28 atoms, 120 k-points, bands at 139 k-points, spin-polarised): 66 min on 32 vCPUs (AMD EPYC).", "Together these used 1162 vCPU-hours."]}}